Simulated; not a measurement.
{"formula": "Pd2Cu", "space_group": "P6_3/mmc", "property": "Bader charges", "method": {"name": "r²SCAN, with Bader's analysis of the density", "program": "our DFT code", "known_error": "In our tests on over 100 crystals, our DFT code's and VASP's mean charges of an element differed by 0.01 e in the median, and by about 0.3 e at most, in perchlorates, where our DFT code's match a calculation with all the electrons."}, "notes": ["Sites are numbered by element in the order of the structure's list, and are given only where an element's atoms differ by 0.05 e or more.", "A Bader charge is not an oxidation state: in a salt it's usually smaller, and in an alloy it also counts how the atoms share the space.", "Our own script averages the atoms' charges, and gives any maximum of the density on a bond between two like atoms of a non-metal or metalloid to those atoms.", "Electrons between the atoms, as in an electride, count as an atom's unless the density has a maximum there."], "caution": "The crystal's structure or ground state is in some doubt; see the notes after the results.", "structure": {"cell": {"a": 4.317, "c": 5.203}, "sites": [["Pd", "2a", 0, 0, 0], ["Pd", "2c", "1/3", "2/3", 0.25], ["Cu", "2d", "1/3", "2/3", 0.75]], "relaxed_in": "r²SCAN", "starting_structure": "a calculated one from the Open Quantum Materials Database"}, "values": {"mean_charges_e": {"Pd": -0.14, "Cu": 0.28}, "charges_of_unlike_sites_e": {"Pd1": -0.1, "Pd2": -0.18}, "mean_basin_volumes_Å3": {"Pd": 15.5, "Cu": 11.0}}, "ground_state": {"method": "r²SCAN", "program": "our DFT code", "energy_above_hull_meV_per_atom": 67, "magnetic_order": "none"}, "notes_on_the_results": {"notes": ["The remaining notes are on the crystal's structure and ground state.", "Another structure of this formula, one from Alexandria in space group I4/mmm, lies 66 meV per atom below the crystal."]}, "run_times": {"this_property": ["Our DFT code, r²SCAN single point with Bader charges (6 atoms, 1,440 k-points): 21 s on 4 vCPUs (Intel Xeon)."]}}